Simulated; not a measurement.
{"material": "rutile TiO₂ with 1 Zr for Ti in 8 formula units, as a (101) film clamped to the lattice of MoO₂", "wanted": "its permittivity, soft modes and gap, as a capacitor's dielectric", "series": ["rutile TiO₂ with 1 Zr for Ti in 8 formula units, as a (hkl) film clamped to the lattice of MoO₂: the film's plane changes", "rutile TiO₂ with 1 Zr for Ti in 8 formula units, as a (101) film clamped to the lattice of an electrode: the electrode changes", "rutile TiO₂ with 1 M for Ti in 8 formula units, as a (101) film clamped to the lattice of MoO₂: M changes"], "method": "Plane-wave PAW DFT in VASP 6.6.1 (a patched build, r10 and r13), at 0 K and without spin, in a neutral periodic cell, Ti₇ZrO₁₆. It has a cutoff of 600 eV, mostly the GW potentials, a correction for Pulay stress, and 16 k-points, moved a quarter of a step off Γ. The learned potential PET-MAD searched for distortions from 33 shaken starts, and PBEsol relaxed its lowest 3 minima and went on from the lowest. Each functional relaxed the atoms and the lattice itself, and went on downhill wherever a vibration at Γ was unstable, alone or with a strain, whose stiffness was taken from the learned potential. So only distortions with this cell's period were tried. The film is a bulk cell with no surfaces, which can stretch and shear out of its plane. Its strain is counted from the stress-free cell's lattice in the same functional, with the shear that its dopants' order gives it, and is positive in tension. The electrode gives only its lattice, which is relaxed in that functional without spin, in a cell that lets its Mo atoms pair. The misfit is between the two crystals' lattices, each averaged to its ideal phase's symmetry. Force constants are by central differences: along all 69 directions in PBEsol, and along the soft and polar ones (10 in r²SCAN+rVV10 and 13 in the LDA) in the others, with PBEsol's between the rest. Optical permittivities and Born charges are by perturbation theory, which VASP doesn't have for meta-GGAs. So each permittivity that is labelled r²SCAN+rVV10 has that functional's structure and forces, but PBEsol's optical part and Born charges on that structure. For fields of 1 MV/cm, the atoms are relaxed at fixed strain under the field's forces on their zero-field Born charges, with the symmetry that the field leaves. Gaps are on a finer mesh through Γ. A hybrid's is for the r²SCAN+rVV10 structure, as PBEsol's gap there plus the hybrid's change from it on a coarse mesh. The dielectric-dependent hybrid is PBE0 with its share of exact exchange set to 1 over PBEsol's mean optical permittivity there. In the LDA the force constants and the relaxations in a field have a real-space grid twice as fine as the structure's, since the force on Zr is sensitive to it.", "definitions": "Permittivities are relative and at fixed strain, for one domain with classical ions at 0 K, and have no part from moving walls, hopping defects or carriers. a, b and c are the conventional axes of the ideal rutile structure, as this cell deforms them. Where it shears them, values along a, b and c are along the three perpendicular directions that lie nearest to them. A mean is a third of the trace. A numerical range is for every force constant being 0.1 eV/Å² stiffer or softer, and a permittivity is given as over a value where a direction that carries a dipole is too flat to resolve. The permittivity between two fields is the change in electric displacement over the change in field, each applied to the relaxed cell. An axis's soft mode is the lowest transverse vibration that gives at least a tenth of the ions' permittivity along it, or else the one that gives most. Where several give about a tenth, a slight change in the forces can change which that is. Even with no strain, a film's plane can split equal vibrations, and so their share. A negative frequency is an imaginary one. A polar distortion is one that allows a polarisation which the ions on their ideal sites wouldn't, and may be only a dopant's off-centring. Shifts are from the nearest ideal sites, less the anions' mean shift. Their polarisation has no part from the electrons, and includes that of the atoms that move around a dopant or vacancy, which isn't ferroelectricity. Space groups hold within 0.012 Å, and coordinations are Hoppe's effective ones. A cell's framework is the bonds of the cations on Ti's sites, up to 1.3 times each one's mean length. The cell counts as its phase while it keeps most of the ideal framework's bonds, gains few others, and keeps roughly its shape, so it may be tilted, distorted, or rebuilt around a dopant.", "known_errors": ["Against measurements, where the first method is judged by marks that were set beforehand. In these checks alone, a cell with any polar distortion counts as having a 1/ε of 0, since none of the measured crystals is ferroelectric.", "1/ε of rutile, anatase, SnO₂ and GeO₂ at room temperature, in r²SCAN+rVV10, PBEsol and the LDA: 7 values are off by a mean 27%, 31% and 21%, or with signs −23%, −31% and −19% (mark 20%). That misses.", "1/ε of rutile, titanates and BaZrO₃ under 50 K, in r²SCAN+rVV10, PBEsol and the LDA: 6 values are off by a mean 32%, 49% and 31%, or with signs −27%, −49% and −2.7% (mark 20%). That misses.", "1/ε between undoped oxides or their axes, in r²SCAN+rVV10, PBEsol and the LDA: 20 changes are off by 23%, 24% and 26% of their mean size (mark 50%); the sign is right in 20, 20 and 20 of 20 (mark 80%). That passes. Scored again afterwards, with each polar cell's own permittivity: 20 changes are off by 24%, 26% and 26% of their mean size; the sign is right in 20, 19 and 20 of 20.", "1/ε with doping or alloying, in rutile, perovskites and MgO, where Al in rutile has only a sign, in r²SCAN+rVV10, PBEsol and the LDA: 7 changes are off by 132%, 122% and 136% of their mean size (mark 50%); the sign is right in 8, 5 and 7 of 10 (mark 80%). That misses. Scored again afterwards, with each polar cell's own permittivity: 7 changes are off by 62%, 72% and 63% of their mean size; the sign is right in 8, 6 and 7 of 10.", "Anatase's soft mode under strain, with no measurement on strained rutile, in r²SCAN+rVV10, PBEsol and the LDA: 3 changes are off by 113%, 121% and 62% of their mean size (mark 50%); the sign is right in 3, 3 and 3 of 3 (mark 100%). That misses.", "SrTiO₃'s permittivity between ±1 MV/cm at room temperature, from a fit that is probably extrapolated, and which of two directions in rutile a field lowers more, in r²SCAN+rVV10, PBEsol and the LDA: 1 value is off by 39%, 54% and 17%, or with signs 39%, 54% and 17% (mark 30%); the sign is right in 1, 1 and 1 of 1 (mark 100%). That misses.", "Undoped oxides' soft modes at room temperature, in r²SCAN+rVV10, PBEsol and the LDA: 11 values are off by a mean 17%, 27% and 15%, or with signs −14%, −27% and −9% (mark 15%). That misses.", "Lattice constants from rutile to RuO₂, IrO₂ and SnO₂, in r²SCAN+rVV10, PBEsol and the LDA: 6 changes are off by 10%, 17% and 16% of their mean size (mark 20%); the sign is right in 6, 6 and 6 of 6 (mark 100%). That passes.", "Undoped oxides' lattice constants at room temperature, in r²SCAN+rVV10, PBEsol and the LDA: 12 values are off by a mean 0.2%, 0.3% and 1.2%, or with signs −0.2%, −0.3% and −1.2% (mark 0.5%). That passes.", "Undoped oxides' optical permittivity, which for the first method is PBEsol's on its structure, in r²SCAN+rVV10, PBEsol and the LDA: 7 values are off by a mean 15%, 16% and 15%, or with signs 15%, 16% and 15% (mark 10%). That misses.", "Undoped oxides' gaps, mostly optical ones, in HSE06, the dielectric-dependent hybrid, r²SCAN+rVV10, PBEsol and the LDA: 18 values are off by a mean 8%, 6%, 29%, 42% and 40%, or with signs −2.6%, 3.0%, −29%, −42% and −40% (mark 10%); 11 changes are off by 38%, 20%, 38%, 48% and 43% of their mean size (mark 50%); the sign is right in 10, 11, 10, 9 and 10 of 11 (mark 80%). That passes.", "Undoped rutile TiO₂ is much too soft here. Its permittivity in r²SCAN+rVV10 is about 270 along a and 440 along c, against a measured 90 and 167 at room temperature, and 115 and 251 at 4 K (Samara and Peercy). So it probably turns polar too readily with strain or dopants. In PBEsol even the stress-free crystal distorts, by its vibration at (½, ½, ¼), which the real one doesn't.", "A ferroelectric cell's permittivity is that of one frozen domain. So a dopant or strain that makes it more polar can lower it here, and yet raise it at room temperature, by bringing the Curie point nearer. No such permittivity has a check against measurements.", "A finer k-mesh moved a soft mode's force constant by up to 0.1 eV/Å² in rutile, anatase and SrTiO₃, which is about 3% of a permittivity of 100, and 30% of one of 1,000. Equivalent axes can differ by as much. Four cases were repeated whole on finer meshes, which moved their gaps by under 1%.", "In the first 63 repeats in Quantum ESPRESSO, with other potentials, PBEsol's 1/ε differed by a median 3%. Soft crystals differed more: KTaO₃'s permittivity was about 330 here and 2,500 there, and BaO's 109 and 75.", "A doped cell is one arrangement, and not an average over them. So the arrangement, and the cell's shape, can decide the sign of a change, and of a trend with the share.", "The learned potential slightly favours polar forms. Of the first 135 cells that were searched again from another seed, two ended lower, by 1 and 4 meV per formula unit. "], "doubts": ["Some of these results are doubtful; see the notes after them."], "static_permittivity_normal_to_the_film": {"r²SCAN+rVV10": 140, "PBEsol": 157, "LDA": 139}, "static_permittivity_along_a_b_c": {"r²SCAN+rVV10": [120, 150, 183], "PBEsol": [121, 156, 196], "LDA": [143, 180, 192]}, "mean_static_permittivity": {"r²SCAN+rVV10": 151, "PBEsol": 158, "LDA": 172}, "principal_static_permittivities": {"r²SCAN+rVV10": [89.3, 161, 202], "PBEsol": [71.4, 182, 220], "LDA": [117, 177, 221]}, "optical_permittivity_along_a_b_c": {"PBEsol on the r²SCAN+rVV10 structure": [6.18, 6.45, 7.96], "PBEsol": [6.11, 6.36, 7.9], "LDA": [6.31, 6.59, 8.09]}, "normal to the film": {"static_permittivity's_numerical_range": {"r²SCAN+rVV10": [132, 148], "PBEsol": [147, 170], "LDA": [133, 147]}, "permittivity_between_fields_of_±1_MV_per_cm": {"r²SCAN+rVV10": 137, "PBEsol": 150, "LDA": 144}, "polarisation_gained_in_each_field_uC_per_cm2": {"r²SCAN+rVV10": [11.06, 12.97], "PBEsol": [12.4, 14.03], "LDA": [12.73, 12.61]}, "energy_stored_in_each_field_J_per_cm3": {"r²SCAN+rVV10": [5.31, 6.53], "PBEsol": [5.95, 6.91], "LDA": [6.2, 6.35]}}, "soft_mode_along_a_b_c_per_cm": {"r²SCAN+rVV10": [75, 49, 75], "PBEsol": [73, 47, 73], "LDA": [42, 42, 99]}, "its_share_of_the_ions'_permittivity": {"r²SCAN+rVV10": [0.28, 0.24, 0.1], "PBEsol": [0.31, 0.32, 0.14], "LDA": [0.23, 0.25, 0.31]}, "the_cell's_lowest_and_highest_optical_vibration_per_cm": {"PBEsol": [47, 770]}, "gap_eV": {"r²SCAN+rVV10": 2.48, "PBEsol": 2.15, "LDA": 2.07, "HSE06": 3.66, "dielectric-dependent hybrid": 3.44}, "dielectric-dependent_hybrid's_share_of_exact_exchange": 0.146, "space_group": {"r²SCAN+rVV10": "P1, with a polar distortion", "PBEsol": "P1, with a polar distortion", "LDA": "P1, with a polar distortion"}, "a_b_c_A": {"r²SCAN+rVV10": [4.635, 4.848, 2.969], "PBEsol": [4.644, 4.846, 2.959], "LDA": [4.595, 4.814, 2.937]}, "angles_deg": {"r²SCAN+rVV10": [90.2, 91.9, 90.8], "PBEsol": [90.2, 91.8, 90.9], "LDA": [90.2, 92.2, 90.6]}, "volume_per_formula_unit_A3": {"r²SCAN+rVV10": 33.34, "PBEsol": 33.27, "LDA": 32.45}, "mean_polar_shift_of_Ti_along_a_b_c_A": {"r²SCAN+rVV10": [0.016, 0.053, -0.002], "PBEsol": [0.015, 0.059, -0.004], "LDA": [0.015, 0.041, -0.003]}, "polarisation_of_the_ions'_shifts_by_formal_charges_uC_per_cm2": {"r²SCAN+rVV10": 8.7, "PBEsol": 9.5, "LDA": 6.8}, "as_a_film": {"normal_along_a_b_c": [0.55, 0.01, 0.84], "electrode's_a_c_A": {"r²SCAN+rVV10": [4.848, 2.781], "PBEsol": [4.846, 2.773], "LDA": [4.814, 2.758]}, "strain_of_a_c_that_sets_the_plane_percent": {"r²SCAN+rVV10": [4.81, -7.07], "PBEsol": [4.56, -6.96], "LDA": [4.9, -6.83]}, "mean_stress_in_the_plane_GPa": {"r²SCAN+rVV10": 8.4, "PBEsol": 7.1, "LDA": 9.2}, "energy_over_the_stress-free_cell_meV_per_formula_unit": {"r²SCAN+rVV10": 61.9, "PBEsol": 49.1, "LDA": 66.5}}, "what_explains_them_in_r²SCAN+rVV10": {"by_element": {"Ti": {"mean_bond_A": 1.953, "shortest_bond_A": 1.842, "coordination": 5.4, "largest_shift_A": 0.23, "mean_PBEsol_born_charge_along_a_b_c_e": [5.31, 5.6, 7.29]}, "Zr": {"mean_bond_A": 2.094, "shortest_bond_A": 2.057, "coordination": 6.0, "largest_shift_A": 0.03, "mean_PBEsol_born_charge_along_a_b_c_e": [5.53, 5.98, 7.22]}, "O": {"largest_shift_A": 0.15, "mean_PBEsol_born_charge_along_a_b_c_e": [-2.67, -2.83, -3.64]}}, "framework's_bonds": {"ideal": 48, "lost": 0, "new": 0}, "valence_edge": {"over_the_mean_potential_at_the_oxygen_cores_eV": 122.56, "elements'_shares": {"O": 0.96}}, "conduction_edge": {"over_the_mean_potential_at_the_oxygen_cores_eV": 125.05, "elements'_shares": {"Ti": 0.94}}}, "changes": {"from": "rutile TiO₂ with 1 Zr for Ti in 8 formula units, stress-free", "1000 over the mean static permittivity": {"r²SCAN+rVV10": 1.3, "PBEsol": 2.0, "LDA": 0.1, "methods_agree_on_the_sign": "too close to tell"}, "the gap, in eV": {"r²SCAN+rVV10": 0.14, "PBEsol": 0.16, "LDA": 0.13, "HSE06": 0.13, "dielectric-dependent hybrid": 0.21, "methods_agree_on_the_sign": "yes"}}, "second_code": {"method": "PBEsol in Quantum ESPRESSO 7.5, with PseudoDojo's norm-conserving potentials at 100 Ry, on VASP's PBEsol structure and k-points. It has its own optical permittivity, Born charges and forces, with the ions free only along VASP's responses to fields. A negative inverse means that this structure is unstable there.", "1000_over_each_principal_static_permittivity": {"VASP": [4.5, 5.5, 14.0], "Quantum ESPRESSO": [4.6, 5.7, 14.5]}, "mean_optical_permittivity": {"VASP": 6.79, "Quantum ESPRESSO": 6.71}, "its_pressure_less_VASP's_GPa": -0.5}, "r²SCAN+rVV10_structure": {"cell_A": [[4.604, 4.809, 0.181], [4.66, -4.887, 0.18], [-4.199, 0.061, -6.103]], "fractional_positions": {"Ti": "0.3767 0.9121 0.7583; 0.8763 0.3397 0.7436; 0.2685 0.2644 0.5005; 0.6374 0.1107 0.2502; 0.0108 0.9893 0.9997; 0.7435 0.7282 0.5017; 0.4996 0.5127 0.9971", "Zr": "0.1188 0.6265 0.2510", "O": "0.3672 0.1825 0.7504; 0.3803 0.5598 0.7437; 0.0601 0.7594 0.5249; 0.4550 0.7676 0.5159; 0.1328 0.3130 0.2494; 0.1154 0.9389 0.2503; 0.1868 0.4939 0.9780; 0.8808 0.0711 0.7519; 0.8675 0.6907 0.7570; 0.5531 0.2403 0.4973; 0.9358 0.2505 0.4916; 0.6206 0.4401 0.2552; 0.3064 0.9974 0.0058; 0.6905 0.0114 0.0008; 0.6274 0.8161 0.2439; 0.7889 0.4837 0.9818"}}, "notes_on_the_results": {"doubts": ["The dopants have one of several orientations to the film, the same at every strain. In the stress-free cell, PBEsol's permittivity is 246 normal to this plane, and 246 to 314 over the planes that are equivalent without dopants or distortions.", "In r²SCAN+rVV10, PBEsol and the LDA the cell is polar, so its permittivity may be a frozen ferroelectric's, and far from that at room temperature."]}, "run_times": ["a search with the learned potential PET-MAD, 3 runs (12 to 24 atoms): 35 to 107 s each on 16 vCPUs (AMD EPYC, Intel Xeon).", "PBEsol permittivity and Born charges by perturbation theory in Quantum ESPRESSO (24 atoms): 2,556 s on 16 vCPUs (Intel Xeon).", "PBEsol forces on displaced atoms in Quantum ESPRESSO, 3 runs (24 atoms): 590 to 1,086 s each on 16 vCPUs (AMD EPYC)."]}